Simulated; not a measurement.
{"what": "Modifying a surface, as before an etch: added Cl, on a monolayer of MoS₂", "coverage": "8 Cl atoms in the cell, which is 5.7 per nm², or 1/2 for each (1×1) cell of the unreconstructed face", "series": "The coverage changes, through 2, 4, 8, 12 and 16 in the cell.", "method": "Plane-wave PAW DFT in our DFT code, with a smooth cutoff centred on 570 eV, a Γ-centred 3×3 mesh, a dipole correction, and Gaussian smearing of 0.02 eV, extrapolated to zero. Slabs and gases were relaxed in r²SCAN+rVV10. RPBE, rev-vdW-DF2 and HSE06 are single points on the r²SCAN+rVV10 structures and lattice, and of those only rev-vdW-DF2 has dispersion. The cell keeps the untreated lattice, so a modified layer can be strained. Energies have no zero-point, thermal or spin–orbit terms, and none is a barrier. Each slab's energy had a search for lower electronic states, spin-polarised ones included (a lighter one in HSE06). Each gas is the lowest of a few shapes, in each functional's own lowest spin, which needn't be the measured ground state.", "starting_surface": "Mo₁₆S₃₂, over 139.5 Å². The sheet has the bulk crystal's lattice, and its lowest plane of atoms is held.", "search": "Basin hopping with short anneals, on the learned potentials PET-MAD-XS and PET-MAD-S (1.6), which have no spin, tried 14,593 structures, with the added atoms on the surface, in its bonds and beneath it. From the lowest, 400 more were tried on another learned potential. In at least one round the lowest there didn't count, as part of its layer had come off or stood too high. The lowest structures with other added elements were also tried here, first on a learned potential. The surface's own atoms could move, but none was added or lost. A structure didn't count if a molecule had come off, if two like added atoms had bonded, if one lay among the held atoms, or if it stood over 6 Å above the starting top. DFT calculated 20 of them and relaxed 14, with PET-MAD-S choosing the optimiser's steps. The lowest in this cell needn't be the real surface's form, nor one that it can reach.", "known_errors": "This surface's values haven't been checked against measurements. On elemental metals, r²SCAN+rVV10 overbound 14 measured adatoms by a mean 12% of their bonds (0.41 eV), and RPBE erred by 5%. Against nine measured enthalpies of reactions among main-group gases, the bare electronic energies were off by a mean 2% (0.16 eV) in r²SCAN+rVV10, 8% in RPBE, 5% in rev-vdW-DF2 and 2% in HSE06. Against four of tungsten's fluorides, which also lack spin–orbit coupling, r²SCAN+rVV10 overbound by a mean 7% (0.9 eV). Removal energies haven't been checked against measurements, and aren't etch rates. They can jump by several eV between coverages, with how well the hole heals. Of about 1,600 whose remaining atoms another calculation also reached, a fifth were over 10% lower with the rest in its lowest known form. RPBE's removal energies can be far below the others'. In one test each on Si, TiN and HfO₂, relaxing the slabs in RPBE at its own volume raised them by 1, 5 and 19% (up to 0.65 eV), which closed under a fifth of that difference. A second search, twice as hard and from another seed, ended over 0.05 eV a cell above or below the first in 3 of 78 plain overlayers, and in 33 of 76 rebuilt layers. Those 33 differed by a median 3% of the mean reaction energy (0.04 eV), and four by over 10%. On the same structures and one k-point, VASP differed from our DFT code by a mean 0.7% in both 173 reaction energies (0.01 eV) and 100 removal energies (0.03 eV). Lower structures can still have been missed. A rebuilt layer's shift of levels depends on the structure that its search ended in, which all the methods share. In 76 such layers a second search moved it by a mean 22% (0.24 eV) in r²SCAN+rVV10, and by up to 2 eV, with a change of sign. It moved 78 plain overlayers' shifts by a mean 4%, and seven of those by 0.05 to 0.5 eV.", "lowest_structure_in_r²SCAN+rVV10": "Back bonds broken in the cell: 6. Added atoms that lie beneath a neighbour: 0. Atoms other than H, N, O, S and halogens that lie over 1.2 Å from the starting places that they best match: 1 Mo (up to 4.7 Å; 1 lifted by over 1.5 Å, and at most 4.0). At least one group is held only by a long bond or hydrogen bond, which the counts of bonds, here and in the removals, can leave out. DFT also reached a lower structure, which doesn't count, as MoCl₆S and MoCl₇S had come off it. The lowest that doesn't count lies 1.52 eV a cell below this one (all of the first reaction's size).", "reaction_energies_eV (negative is downhill)": [{"reaction": "1/2 Cl₂(g) → Cl(surface)", "mean_from_the_starting_surface": {"r²SCAN+rVV10": 0.11, "RPBE": 0.45, "rev-vdW-DF2": 0.18, "HSE06": 0.4}, "methods_on_its_sign": "they agree", "mean_from_4_to_8_in_the_cell": {"r²SCAN+rVV10": -0.21, "RPBE": 0.15, "rev-vdW-DF2": -0.18, "HSE06": 0.01}}, {"reaction": "Cl(g) → Cl(surface)", "mean_from_the_starting_surface": {"r²SCAN+rVV10": -1.2, "RPBE": -0.84, "rev-vdW-DF2": -1.24, "HSE06": -0.9}, "methods_on_its_sign": "they agree"}, {"reaction": "HCl(g) → Cl(surface) + 1/2 H₂(g)", "mean_from_the_starting_surface": {"r²SCAN+rVV10": 1.07, "RPBE": 1.36, "rev-vdW-DF2": 1.04, "HSE06": 1.38}, "methods_on_its_sign": "they agree"}], "taking_off_an_atom": {"about": "The energy to take one atom of the surface into the gas, alone or with ligands from within 5 Å. PET-MAD-S ranked up to 12 unlike atoms that have enough within that reach, mostly with only their own and the nearest others, and DFT relaxed what the easiest of those left behind. That had no further search, so each value is an upper bound on its reaction's energy in this cell. A lone atom was taken from a modified site. Bonds and moves are net changes, since a like atom can drop into the hole. Only these products were tried.", "from_this_surface": [{"leaves_as": "SCl₂(g)", "its_unpaired_electrons_in_r²SCAN+rVV10": 0, "energy_eV": {"r²SCAN+rVV10": 0.32, "RPBE": -0.48, "rev-vdW-DF2": 0.33, "HSE06": -0.2}, "methods_on_the_sign": "they disagree, though the two with dispersion agree", "bonds_cut": {"Mo–S": 1}, "net_bonds_gained_by_the_rest": {"Mo–S": 2}, "its_ligands": "It had 2 of its 2 ligands already.", "atoms_tried": 12, "largest_move_of_the_rest_Å": 2.24}, {"leaves_as": "MoCl₅(g)", "its_unpaired_electrons_in_r²SCAN+rVV10": 1, "energy_eV": {"r²SCAN+rVV10": 0.42, "RPBE": -0.96, "rev-vdW-DF2": 0.25, "HSE06": -0.06}, "methods_on_the_sign": "they disagree, though the two with dispersion agree", "bonds_cut": {"Mo–S": 2, "Cl–S": 2}, "net_bonds_gained_by_the_rest": {"S–S": 1}, "its_ligands": "It had 3 of its 5 ligands, and took 2 from other atoms.", "atoms_tried": 1, "largest_move_of_the_rest_Å": 1.24}], "from_the_starting_surface": [{"leaves_as": "S(g)", "its_unpaired_electrons_in_r²SCAN+rVV10": 2, "energy_eV": {"r²SCAN+rVV10": 6.11, "RPBE": 5.17, "rev-vdW-DF2": 6.06, "HSE06": 5.93}, "methods_on_the_sign": "they agree", "bonds_cut": {"Mo–S": 3}, "atoms_tried": 1, "largest_move_of_the_rest_Å": 0.07}]}, "the_modified_layer": {"about": "All in r²SCAN+rVV10, as means over each group. For the surface's own atoms, two numbers are the values before and after the modification. Bonds are judged by distance. A back bond joins two of the starting surface's atoms, other than H and terminal groups, and counts as broken once it's 25% longer or another atom has gone into it. ICOHP (more negative for a stronger covalent bond, and not a bond energy) and the bond order ICOBI come from our DFT code's own, still provisional projection, and compare only between bonds of the same elements. Bader's charges are left out where their basins are in doubt. Löwdin's depend on the projection, and show only trends.", "added_atoms": [{"atoms": "3 Cl, bonded to 1 S", "height_over_those_Å": 1.37, "Bader_charge_e": -0.21, "Löwdin_charge_e": -0.06, "Cl–S": {"length_Å": 2.04, "ICOHP_eV": -5.85, "ICOBI": 0.87}}, {"atoms": "3 Cl, bonded to 1 Mo", "height_over_those_Å": 0.8, "Bader_charge_e": -0.47, "Löwdin_charge_e": -0.24, "Cl–Mo": {"length_Å": 2.269, "ICOHP_eV": -4.66, "ICOBI": 0.94}}, {"atoms": "1 Cl, held only by a long bond, beyond our usual limit", "Bader_charge_e": -0.31, "Löwdin_charge_e": -0.28}, {"atoms": "1 Cl, bonded to 2 Mo", "height_over_those_Å": 1.67, "Bader_charge_e": -0.51, "Löwdin_charge_e": -0.19, "Cl–Mo": {"length_Å": 2.455, "ICOHP_eV": -2.79, "ICOBI": 0.45}}], "lowest_and_highest_added_atom_over_the_starting_top_Å": [0.1, 4.71], "mean_distance_to_the_nearest_like_added_atom_Å": {"Cl": 3.39}, "the_surface's_atoms": [{"atoms": "2 Mo, bonded to 1 Cl of the added atoms", "rise_Å": -0.02, "Bader_charge_e": [1.33, 1.38], "change_of_Löwdin_charge_e": 0.06, "size_of_the_Hirshfeld_moment_μB": [0, 0.23], "back_bonds_an_atom": {"before": 6.0, "kept": 5.0, "broken": 1.0}, "kept_back_bonds": {"to": "S", "length_Å": [2.403, 2.392], "ICOHP_eV": [-3.46, -3.59], "ICOBI": [0.652, 0.691]}}, {"atoms": "1 lifted Mo, bonded to 3 Cl of the added atoms", "rise_Å": 4.01, "Bader_charge_e": [1.33, 1.74], "change_of_Löwdin_charge_e": 0.46, "size_of_the_Hirshfeld_moment_μB": [0, 1.53], "back_bonds_an_atom": {"before": 6.0, "kept": 2.0, "broken": 4.0}, "kept_back_bonds": {"to": "S", "length_Å": [2.403, 2.541], "ICOHP_eV": [-3.46, -3.04], "ICOBI": [0.652, 0.609]}}, {"atoms": "1 S, bonded to 1 Cl of the added atoms", "rise_Å": -0.28, "Bader_charge_e": [-0.66, -0.14], "change_of_Löwdin_charge_e": 0.32, "back_bonds_an_atom": {"before": 3.0, "kept": 2.0, "broken": 1.0}, "kept_back_bonds": {"to": "Mo", "length_Å": [2.403, 2.377], "ICOHP_eV": [-3.46, -3.57], "ICOBI": [0.652, 0.62]}}, {"atoms": "1 lifted S, bonded to 2 Cl of the added atoms", "rise_Å": 2.76, "Bader_charge_e": [-0.66, 0.41], "change_of_Löwdin_charge_e": 0.55, "back_bonds_an_atom": {"before": 3.0, "kept": 1.0, "broken": 2.0}, "kept_back_bonds": {"to": "Mo", "length_Å": [2.403, 2.72], "ICOHP_eV": [-3.46, -1.82], "ICOBI": [0.652, 0.338]}}], "broken_back_bonds_in_the_cell": 6, "the_cell's_net_and_summed_absolute_moments_μB": {"after": [-4.0, 4.9]}}, "levels_eV": {"about": "The edges are the highest filled and lowest empty levels on the mesh, from the vacuum over the top face.", "edges": {"r²SCAN+rVV10": {"before": {"whole_slab": [-6.16, -4.4]}, "after": {"whole_slab": [-5.92, -5.52]}}, "HSE06": {"before": {"whole_slab": [-6.38, -4.23]}, "after": {"whole_slab": [-6.2, -5.34]}}}, "rise_of_the_vacuum_level_over_the_held_atoms'_potential": {"r²SCAN+rVV10": 0.13, "RPBE": 0.18, "rev-vdW-DF2": 0.09, "HSE06": 0.14}}, "other_structures": {"others_that_r²SCAN+rVV10_relaxed_to_within_0.01_to_0.2_eV_a_cell": 0}, "structure": {"about": "Relaxed in r²SCAN+rVV10, in Cartesian Å, and without its 0 deepest atoms.", "cell": [[12.693, 0.0, 0.0], [-6.346, 10.992, 0.0], [0.0, 0.0, 23.0]], "added": ["Cl 3.53 6.01 9.83", "Cl 4.28 9.47 8.97", "Cl 0.96 7.42 8.23", "Cl 5.97 6.75 8.06", "Cl 1.38 10.63 7.93", "Cl -2.99 8.94 7.36", "Cl 11.11 1.20 6.84", "Cl 6.39 9.11 5.22"], "others": ["S 3.98 6.41 7.88", "Mo 2.66 8.77 7.57", "S 3.12 9.09 5.28", "S 4.76 0.93 5.13", "S -1.59 6.40 5.13", "S 6.34 3.66 5.13", "S 3.17 3.66 5.12", "S 7.94 6.40 5.12", "S 9.52 3.65 5.11", "S -0.02 9.15 5.11", "S 0.00 3.65 5.11", "S 1.57 6.38 5.10", "S 1.56 0.92 5.09", "S 7.95 0.92 5.07", "S -3.18 9.16 5.06", "S 4.76 6.43 5.05", "S 11.10 0.71 4.83", "Mo 7.93 4.58 3.57", "Mo -1.58 10.08 3.57", "Mo -1.59 4.58 3.56", "Mo -0.01 7.32 3.56", "Mo 6.34 1.84 3.56", "Mo -3.17 7.32 3.56", "Mo -4.74 10.05 3.56", "Mo 3.17 1.83 3.56", "Mo 4.76 4.57 3.56", "Mo 1.57 10.05 3.56", "Mo 1.58 4.57 3.56", "Mo 3.14 7.32 3.55", "Mo 6.38 7.33 3.53", "Mo 9.50 1.87 3.51", "Mo 0.01 1.87 3.51", "S 7.93 6.41 2.01", "S 7.93 0.92 2.01", "S 6.35 3.67 2.01", "S 4.76 6.41 2.01", "S 9.52 3.67 2.01", "S -1.59 6.41 2.01", "S 0.00 9.16 2.01", "S 3.17 9.16 2.01", "S 1.59 6.41 2.01", "S -3.17 9.16 2.01", "S 6.35 9.16 2.01", "S 3.17 3.67 2.01", "S 4.76 0.92 2.01", "S 11.10 0.92 2.01", "S 0.00 3.67 2.01", "S 1.59 0.92 2.00"]}, "run_times": ["r²SCAN+rVV10 relaxation of the starting surface in our DFT code, with other functionals' single points (48 atoms): 445 s on 16 vCPUs (AMD EPYC).", "r²SCAN+rVV10 relaxations of a gas in our DFT code, with other functionals' single points, 7 runs (1 to 6 atoms): 29 to 640 s each on 8 vCPUs (AMD EPYC).", "relaxations with the treatment undone, on the learned potential PET-MAD-S (1.6): 28 s on 16 vCPUs (AMD EPYC 9755).", "r²SCAN+rVV10 relaxations of the surfaces that products leave behind, in our DFT code, with other functionals' single points, 2 runs (47 to 50 atoms): 593 to 12,094 s each on 16 vCPUs (AMD EPYC, Intel Xeon).", "HSE06 single points in our DFT code, from r²SCAN+rVV10's states, 2 runs (47 to 56 atoms): 60 to 119 s each on one H100.", "basin hopping on the learned potentials PET-MAD-XS and PET-MAD-S (1.6), 2 runs (56 atoms): 1,049 to 1,466 s each on 16 vCPUs (AMD EPYC).", "random changes to structures, with no calculation, 2 runs: 3 to 5 s each on 4 vCPUs (AMD EPYC).", "relaxations with a learned potential, and not DFT, 4 runs (56 atoms): 1 to 31 s each on one shared H100.", "r²SCAN+rVV10 relaxations of a coverage's candidates in our DFT code, with other functionals' single points, 3 runs (56 atoms): 4,893 to 31,323 s each on 16 vCPUs (AMD EPYC, Intel Xeon)."]}